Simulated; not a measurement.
{"formula": "Mg3Si2", "space_group": "C2/c", "property": "orbital make-up of the electronic states", "method": {"name": "r²SCAN, with Löwdin's projections of the states", "program": "our DFT code", "known_error": "In our tests on 61 crystals, our DFT code and VASP agreed within 0.05 eV on a centre and 1 point on a share nine times in ten, but another choice of orbitals often changes a share by 10 to 60% of itself, and typically moves a centre by 0.1 eV, or by 0.3 for an early metal's d and 0.7 for a metal's p."}, "notes": ["Our DFT code projects the states on free atoms' orbitals, made orthogonal by Löwdin's method, and our own script averages over energy, so counts and shares are approximate.", "A shell's centre is the mean energy of the middle 80% of its filled states, over all its element's atoms, and its marks are the means around their 10% and 90% points. Its count includes its share of the bonds, so a formally empty shell has one too.", "Energies are from the Fermi level, and states are counted down to −17 eV. A shell may have gaps between its marks, so its centre is a mean and needn't be a level. Weight in a distant band can pull a mark far out, and the centre too.", "Densities of states are of both spins, and are converged to about 5%, except beside narrow peaks and in dips. Those at the Fermi level are averaged over about 0.1 eV, so beside a steep edge they take in its tail."], "caution": "Some of these results are doubtful; see the notes after them.", "values": {"filled_shells": {"Si 3p": {"electrons_per_atom": 4.0, "centre_eV": -3.18, "lower_mark_eV": -6.4, "upper_mark_eV": -1.0}}, "states_at_the_fermi_level_per_eV_per_atom": 0.22, "mean_states_per_eV_per_atom_in_ranges_from_the_fermi_level": {"−1.5 to 0 eV": 0.28, "−0.3 to 0 eV": 0.18, "0 to 0.3 eV": 0.27, "0 to 1.5 eV": 0.35}, "shares_at_the_fermi_level_percent": {"Si 3p": 43, "the rest": 57}, "states_at_the_fermi_level_per_eV_per_atom_of_its_element": {"Si 3p": 0.24}}, "structure": {"cell": {"a": 8.244, "b": 7.329, "c": 6.516, "beta": 104.12}, "sites": [["Mg", "4e", 0, 0.1407, 0.25], ["Mg", "8f", 0.185, 0.4571, 0.9816], ["Si", "8f", 0.1166, 0.2196, 0.6632]], "relaxed_in": "r²SCAN", "starting_structure": "a calculated one from the Open Quantum Materials Database"}, "ground_state": {"method": "r²SCAN", "program": "our DFT code", "energy_above_hull_meV_per_atom": 146, "magnetic_order": "none"}, "notes_on_the_results": {"notes": ["Within 1.5 eV of the Fermi level the density of states, per eV and atom and averaged over about 0.1 eV, is highest (0.45) at −1.20 eV. Within 1.5 eV of the Fermi level it is lowest (0.16) at −0.30 eV.", "The rest of the states lies in shells that aren't named, such as most elements' outer s, or in no orbital, as between the atoms. At the Fermi level it is so large that the named shells are a poor description. Most metals' empty p shells aren't projected on, so their neighbours' counts and shares take in part of that weight.", "The remaining notes are on the crystal's structure and ground state.", "Learned potentials relaxed some other structures of this formula and put them higher, and DFT didn't calculate them, so one may still be lower."]}, "run_times": {"this_property": ["Our DFT code, r²SCAN single point with density of states (10 atoms, 294 k-points, 1,584-point k-mesh for the density of states): 32 s on 16 vCPUs (Intel Xeon)."]}}